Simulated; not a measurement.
{"formula": "La2RuIr3As4", "space_group": "P-4m2", "property": "plasma frequency and Fermi velocity", "method": {"name": "r²SCAN", "program": "The DFT code and BoltzTraP2 26.3.1", "known_error": "In our tests on 28 metals, its plasma frequencies missed the measured ones by 13% in the median and were mostly too high, most of all in the magnets Fe and FeSn, at 1.7 and 2.6 times the measured."}, "notes": ["BoltzTraP2 interpolated the bands from 126 irreducible k-points. The sums over the Fermi surface are at 300 K, without spin–orbit coupling. The plasma frequency is Drude's, unscreened. All electrons are taken to have one mean free path λ, which isn't calculated. Correlations that make electrons heavier are left out."], "values": {"plasma_frequency_eV": 3.21, "rms_fermi_velocity_1e5_m_per_s": 4.39, "resistivity_times_mean_free_path_1e-16_ohm_m2": 21.9, "lowest_plasma_frequency_eV": 2.18, "highest_plasma_frequency_eV": 3.62, "resistivity_times_mean_free_path_along_best_axis_1e-16_ohm_m2": 17.2, "resistivity_times_mean_free_path_along_worst_axis_1e-16_ohm_m2": 48.3}, "structure": {"cell": {"a": 4.34, "c": 9.893}, "sites": [["La", "2g", 0, 0.5, 0.2572], ["Ru", "1a", 0, 0, 0], ["Ir", "1b", 0.5, 0.5, 0], ["Ir", "2g", 0, 0.5, 0.6169], ["As", "1c", 0.5, 0.5, 0.5], ["As", "1d", 0, 0, 0.5], ["As", "2g", 0, 0.5, 0.8681]], "relaxed_in": "r²SCAN", "starting_structure": "a calculated one from the Alexandria database"}, "ground_state": {"method": "r²SCAN", "program": "dft", "energy_above_hull_meV_per_atom": 1, "magnetic_order": "none"}, "notes_on_the_results": {"notes": ["The plasma frequency is 3.62 eV in the ab plane and 2.18 along c, with a root mean square of 3.21. On their own k-mesh, these sums have 0.38 states per eV and atom at the Fermi level.", "The resistivity times λ is 17.2 × 10⁻¹⁶ Ω m² in the ab plane and 48.3 along c, with a harmonic mean of 21.9."]}, "run_times": {"this_property": ["r²SCAN single point with band energies (10 atoms, 256 k-points, bands at 50 k-points): 28 s on 4 vCPUs (AMD EPYC).", "r²SCAN single point with band energies, 2 runs (10 atoms, 256 k-points): 15 s (bands at 126 k-points) and 40 s (bands at 320 k-points) on 16 vCPUs (AMD EPYC).", "BoltzTraP2, band interpolation and Boltzmann transport, 2 runs (10 atoms, 4 bands): 3 s (50 irreducible k-points) and 3 s (126 irreducible k-points) on 4 vCPUs (AMD EPYC).", "Together these used 17 vCPU-minutes."]}}